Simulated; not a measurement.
{"formula": "SrCaF4", "space_group": "R-3m", "property": "self-trapping of a carrier as a small polaron", "of": {"carrier": "electron"}, "method": {"name": "r²SCAN supercell at one k-point, searched from several distortions in PBEsol, with the carrier's self-interaction avoided by taking its energy from an orbital of the distorted, neutral cell and its forces from a run with a twentieth of it, and corrected for the cell's size", "program": "VASP 6.6.1, with our DFT code for the permittivities, and pydefect 0.10.1 for the correction", "known_error": "In 34 cases in oxides and halides, of which only three were free holes, it agreed with measurement on whether a carrier traps itself."}, "notes": ["The remaining notes are on the crystal's structure and ground state.", "The gap of a halide in r²SCAN is typically 25 to 35% too narrow, by our tests."], "caution": "Some of these results are doubtful; see the notes after them.", "values": {"trapping_energy_eV": null}, "structure": {"cell": {"a": 3.979, "c": 19.408}, "sites": [["Sr", "3a", 0, 0, 0], ["Ca", "3b", 0, 0, 0.5], ["F", "6c", 0, 0, 0.1292], ["F", "6c", 0, 0, 0.3794]], "relaxed_in": "r²SCAN", "starting_structure": "a calculated one from the Alexandria database"}, "ground_state": {"method": "r²SCAN", "program": "our DFT code", "energy_above_hull_meV_per_atom": 15, "magnetic_order": "none"}, "notes_on_the_results": {"notes": ["The supercell has 66 atoms, and its images lie 10.5 Å apart. In that cell, at one mean-value k-point, away from Γ, VASP relaxed three starting distortions with PBEsol, and then with r²SCAN the lowest that stayed localised. In r²SCAN, at that k-point, the undistorted cell's lowest empty orbital is 51% on F, 30% on Sr and 20% on Ca, counting only what lies within spheres about the atoms, which would miss much of it if it is s-like. The electron's level is the energy of the lowest empty orbital of the distorted, neutral cell.", "The numbers below aren't settled, and the electron may not be trapped at all, since it is spread over many atoms, and bound only by the correction for the cell's size.", "The electron traps itself, and gains 0.36 eV over a free one at the conduction-band bottom. Its level lies 2.10 eV below that edge, and the distortion costs 1.74 eV of that. But little of this electron lies on any one atom. Beside defects, such electrons came out up to 1 eV deeper than in HSE06, so it may really be free.", "12% of its orbital is on one Sr, with 24% in all on two more Sr and 27% in all on three Ca, up to 5.4 Å away. The first Sr's 8 bonds to F, of 2.47 to 2.51 Å, change by between −0.01 and +0.08 Å.", "These energies already include pydefect's correction for the cell's small size, mostly for the ions' polarisation beyond it. It lowers the electron's energy by 0.64 eV and deepens its level by 1.28 eV, but those parts depend on the supercell, and only the totals belong to the crystal. The correction uses a high-frequency permittivity of 2.2, and a static permittivity of 6.8 to 7.6 by axis.", "Hopping barrier: not settled, since at a hop's midpoint the carrier spreads too far for this cell to show whether it is still bound.", "Another form of this crystal is 1 meV per atom lower, so this one may be unstable to a distortion that this supercell can't hold."]}, "run_times": {"this_property": ["Our DFT code, r²SCAN single point (6 atoms, 108 k-points): 5 s on 4 vCPUs (Intel Xeon).", "Our DFT code, r²SCAN DFPT Γ-point phonons, permittivity and Born charges with their ground state (6 atoms, 108 k-points, further k-points of its own for the field's response): 30 s on 4 vCPUs (Intel Xeon).", "pydefect, finite-size charge corrections, 7 runs: 2 to 4 s each on 4 vCPUs (AMD EPYC), summing to 21 s."]}}